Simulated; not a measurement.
{"conductor": "WC (WC type)", "space_group": "P-6m2 (187)", "shape": "a free-standing (10-10) film whose faces are the two unlike sides of one cut, with the upper ending in C", "atoms_in_the_bare_cut's_repeat": "W7C7", "nominal_thickness_nm_at_r²SCAN's_lattice": 1.77, "series": ["The (10-10) films of WC (WC type) whose faces are the two unlike sides of one cut, with the upper ending in C", "Conductors' bare films of about 1.8 nm in thickness"], "about": "The ballistic conductance counts the channels that are open along the current, with the atoms at rest. It's the most that this perfect periodic structure could pass, with ideal contacts, and isn't a resistivity: a real line conducts far less once it's longer than a mean free path, and roughness can scatter its surface's states most.", "method": "Plane-wave PAW DFT in VASP, in r²SCAN, PBEsol, RPBE and PBEsol+SOC, at 450 eV, with the datasets C and W_sv, about 15 Å of vacuum and no dipole correction. The structure is r²SCAN's, and in PBEsol and RPBE it's scaled evenly to that method's own bulk volume, without being relaxed again. PBEsol+SOC adds spin–orbit coupling to PBEsol's converged potential, without further self-consistency. The self-consistent run, which gives the work function, has a Gaussian smearing of 0.06 eV, and k-points that span 60 Å or more. In its fixed potential we took the bands and their slopes at 1356 k-points in r²SCAN, on a mesh that is 2 times as fine near the Fermi level. Our own script then continued each level linearly across its cell of that mesh, found the chemical potential at 300 K, and averaged the number of open channels over the electrons' energies. The bulk's values are calculated likewise, along the same direction. The nominal thickness is that of a layer that holds the conductor's atoms at the bulk's mean volume for an atom. The excess energy is at 0 K, over as much of the bulk crystal as its atoms make. 1 fΩ m² is 10⁻¹⁵ Ω m², and one quantum is 77.5 µS.", "structure_found_by": "It's a flat cut through the crystal. It keeps r²SCAN's bulk lattice along its plane, in the shortest repeat. PBEsol relaxed all its atoms, both as cut and from a shaken start with no symmetry. The shaken one ended no lower, to within 6 meV, so r²SCAN then relaxed the other. Longer repeats and other packings weren't searched, so it needn't be the lowest form, and a real film might reconstruct or break up. r²SCAN's relaxation has 0.1 eV of smearing, and k-points that span 40 Å or more. With those it also tried a start with parallel moments and one with mixed signs. The cell is 0.022 eV lower with moments, so it was relaxed again with them, and the other methods start from those. Each method's final run also started from larger moments, whose state is taken, with no further relaxation, if it's over 3 meV lower. Another magnetic order may be lower still.", "tests": "Our sums gave free electrons' exact conductance within 1% in one, two and three dimensions, but they can miscount at a node or a small gap, usually upwards, unless the mesh there is very fine. Several metals' bulk conductances are within about 1% of those that a second code, our DFT code, gave by another method, and CoSi's and CuAl2's within 3%. A finer mesh moved most tested bulks' by at most about 1%. In seven films, of Cu, Ru, Mo, NiAl, MoP, CoSi and NbAs, a cutoff of 600 eV, 5 Å more vacuum, denser k-points or a finer mesh for the bands moved r²SCAN's conductance by at most 1.1%, its excess energy by 0.4% and its work function by 0.03 eV (0.7%). ", "lab_check": "The conductance hasn't been checked against measurements. The work functions missed our check, on 24 clean faces of ten elements, in films of 1.5 nm or more, against Derry, Kern and Worth's recommended values (as arXiv:1902.07811 quotes them). On average r²SCAN's were 0.28 eV (5.9%) off, PBEsol's 0.20 eV (4.2%) and RPBE's 0.41 eV (8.7%), mostly too low, where our mark was 5%. Their changes between faces were 38 to 43% off, against a mark of 35%, though about 89% had the right sign.", "doubts": ["Some of these results are doubtful; see the notes after them."], "results": {"r²SCAN": {"ballistic_conductance_along": {"[0001]": {"in_quanta_of_2e2_over_h_per_nm_of_width": 10.2, "per_area_of_the_cross_section_per_fOhm_m2": 0.445, "the_bulk's_per_fOhm_m2": 0.221, "over_the_bulk's": 2.01, "quanta_with_the_chemical_potential_shifted_by_eV": {"-0.2": 11.5, "-0.1": 11.0, "+0.1": 10.0, "+0.2": 10.3}, "percent_in_the_up_spin": 48, "conductivity_over_the_bulk's_if_all_states_had_one_lifetime": 1.6}, "[1-210]": {"in_quanta_of_2e2_over_h_per_nm_of_width": 12.1, "per_area_of_the_cross_section_per_fOhm_m2": 0.532, "the_bulk's_per_fOhm_m2": 0.264, "over_the_bulk's": 2.01, "quanta_with_the_chemical_potential_shifted_by_eV": {"-0.2": 15.4, "-0.1": 13.7, "+0.1": 10.9, "+0.2": 9.89}, "percent_in_the_up_spin": 48, "conductivity_over_the_bulk's_if_all_states_had_one_lifetime": 2.26}}, "density_of_states_at_the_chemical_potential_per_eV_and_atom_of_the_conductor": 0.258, "the_bulk's_density_of_states": 0.135, "mean_of_the_two_faces'_work_functions_eV": 5.41, "excess_energy_eV_per_atom": 0.289, "excess_energy_per_nominal_surface_J_m2": 3.91, "moments_in_the_atoms'_spheres_muB": {"least": -0.04, "most": 0.2, "sum": 0.18}, "another_state_of_the_spins": {"from": "larger starting moments", "the_cell's_energy_over_the_state_above_eV": -0.001, "moments_muB": {"least": -0.09, "most": 0.2, "sum": 0.1}}}, "PBEsol": {"lengths_scaled_by": 0.9952, "ballistic_conductance_along": {"[0001]": {"in_quanta_of_2e2_over_h_per_nm_of_width": 11.9, "per_area_of_the_cross_section_per_fOhm_m2": 0.524, "the_bulk's_per_fOhm_m2": 0.245, "over_the_bulk's": 2.14, "quanta_with_the_chemical_potential_shifted_by_eV": {"-0.2": 11.9, "-0.1": 12.6, "+0.1": 12.0, "+0.2": 11.4}, "conductivity_over_the_bulk's_if_all_states_had_one_lifetime": 1.63}, "[1-210]": {"in_quanta_of_2e2_over_h_per_nm_of_width": 13.6, "per_area_of_the_cross_section_per_fOhm_m2": 0.599, "the_bulk's_per_fOhm_m2": 0.303, "over_the_bulk's": 1.97, "quanta_with_the_chemical_potential_shifted_by_eV": {"-0.2": 16.3, "-0.1": 15.6, "+0.1": 11.8, "+0.2": 10.1}, "conductivity_over_the_bulk's_if_all_states_had_one_lifetime": 1.96}}, "density_of_states_at_the_chemical_potential_per_eV_and_atom_of_the_conductor": 0.32, "the_bulk's_density_of_states": 0.15, "mean_of_the_two_faces'_work_functions_eV": 5.4, "excess_energy_eV_per_atom": 0.293, "excess_energy_per_nominal_surface_J_m2": 4.01, "moments_in_the_atoms'_spheres_muB": "none"}, "RPBE": {"lengths_scaled_by": 1.0065, "ballistic_conductance_along": {"[0001]": {"in_quanta_of_2e2_over_h_per_nm_of_width": 11.4, "per_area_of_the_cross_section_per_fOhm_m2": 0.497, "the_bulk's_per_fOhm_m2": 0.229, "over_the_bulk's": 2.17, "quanta_with_the_chemical_potential_shifted_by_eV": {"-0.2": 11.9, "-0.1": 12.1, "+0.1": 11.7, "+0.2": 11.3}, "percent_in_the_up_spin": 50, "conductivity_over_the_bulk's_if_all_states_had_one_lifetime": 1.67}, "[1-210]": {"in_quanta_of_2e2_over_h_per_nm_of_width": 13.1, "per_area_of_the_cross_section_per_fOhm_m2": 0.571, "the_bulk's_per_fOhm_m2": 0.275, "over_the_bulk's": 2.08, "quanta_with_the_chemical_potential_shifted_by_eV": {"-0.2": 16.3, "-0.1": 15.0, "+0.1": 11.6, "+0.2": 9.84}, "percent_in_the_up_spin": 49, "conductivity_over_the_bulk's_if_all_states_had_one_lifetime": 2.16}}, "density_of_states_at_the_chemical_potential_per_eV_and_atom_of_the_conductor": 0.322, "the_bulk's_density_of_states": 0.151, "mean_of_the_two_faces'_work_functions_eV": 5.19, "excess_energy_eV_per_atom": 0.256, "excess_energy_per_nominal_surface_J_m2": 3.42, "moments_in_the_atoms'_spheres_muB": {"least": 0.0, "most": 0.06, "sum": 0.07}}, "PBEsol+SOC": {"lengths_scaled_by": 0.9952, "ballistic_conductance_along": {"[0001]": {"in_quanta_of_2e2_over_h_per_nm_of_width": 11.2, "per_area_of_the_cross_section_per_fOhm_m2": 0.495, "the_bulk's_per_fOhm_m2": 0.239, "over_the_bulk's": 2.07, "quanta_with_the_chemical_potential_shifted_by_eV": {"-0.2": 11.9, "-0.1": 11.6, "+0.1": 10.8, "+0.2": 10.8}, "conductivity_over_the_bulk's_if_all_states_had_one_lifetime": 1.61}, "[1-210]": {"in_quanta_of_2e2_over_h_per_nm_of_width": 13.3, "per_area_of_the_cross_section_per_fOhm_m2": 0.588, "the_bulk's_per_fOhm_m2": 0.298, "over_the_bulk's": 1.97, "quanta_with_the_chemical_potential_shifted_by_eV": {"-0.2": 15.3, "-0.1": 14.8, "+0.1": 11.3, "+0.2": 10.0}, "conductivity_over_the_bulk's_if_all_states_had_one_lifetime": 1.99}}, "density_of_states_at_the_chemical_potential_per_eV_and_atom_of_the_conductor": 0.342, "the_bulk's_density_of_states": 0.156}}, "agreement_on_the_conductance_per_area": {"[0001]": {"range_across_methods_as_percent_of_their_mean": 16, "it_is": "above the bulk's in every method"}, "[1-210]": {"range_across_methods_as_percent_of_their_mean": 12, "it_is": "above the bulk's in every method"}}, "inside_the_film": {"about": "In r²SCAN. The shares of the conductance along [0001] weigh each state by its projections on the atoms' spheres, which favour d orbitals.", "layers": 14, "spacings_of_the_top_layers_in_the_bulk_and_here_A": [[0.842, 0.621], [1.684, 1.708], [0.842, 0.833]], "percent_of_the_conductance_by_layer_from_the_top": [["C", 6.9], ["W", 9.8], ["C", 1.8], ["W", 6.5], ["C", 1.1], ["W", 5.4], ["C", 0.9], ["W", 4.2], ["C", 0.7], ["W", 5.2], ["C", 1.3], ["W", 9.2], ["C", 2.9], ["W", 44.1]]}, "structure_in_r²SCAN": {"repeat_A": [[2.8405, 0.0, 0.0], [0.0, 2.9164, 0.0]], "currents'_directions": {"[0001]": [1.0, 0.0, 0.0], "[1-210]": [0.0, -1.0, 0.0]}, "atoms_A": [["W", 2.84, 0.0, 7.568], ["C", 1.42, -1.458, 8.345], ["W", 2.84, -1.458, 10.037], ["C", 1.42, 0.0, 10.882], ["W", 2.84, 0.0, 12.565], ["C", 1.42, -1.458, 13.406], ["W", 2.84, -1.458, 15.089], ["C", 1.42, 0.0, 15.931], ["W", 2.84, 0.0, 17.616], ["C", 1.42, -1.458, 18.456], ["W", 2.84, -1.458, 20.142], ["C", 1.42, 0.0, 20.975], ["W", 2.84, 0.0, 22.683], ["C", 1.42, -1.458, 23.304]], "their_moments_muB": [-0.01, 0.0, 0.0, 0.0, 0.0, 0.0, 0.0, 0.0, 0.0, 0.0, 0.02, 0.01, -0.04, 0.21]}, "notes_on_the_results": {"doubts": ["It has moments in r²SCAN, unlike the bulk in these runs. r²SCAN tends to overestimate a metal's moments, so they may be too large or spurious.", "The methods differ by over half on the largest moment, which is part of their spread.", "In r²SCAN two starts ended in different states of the spins. "]}, "run_times": ["r²SCAN relaxation of a bulk crystal, in VASP, 2 runs (2 atoms): 16 to 41 s each on 16 vCPUs (AMD EPYC, Intel Xeon).", "r²SCAN bands of a bulk crystal, in VASP (2 atoms): 1,062 s on 16 vCPUs (AMD EPYC).", "PBEsol relaxation of a bulk crystal, in VASP, 2 runs (2 atoms): 11 to 50 s each on 16 vCPUs (AMD EPYC, Intel Xeon).", "PBEsol bands of a bulk crystal, in VASP (2 atoms): 257 s on 16 vCPUs (AMD EPYC).", "RPBE relaxation of a bulk crystal, in VASP, 2 runs (2 atoms): 10 to 38 s each on 16 vCPUs (AMD EPYC, Intel Xeon).", "RPBE bands of a bulk crystal, in VASP (2 atoms): 310 s on 16 vCPUs (AMD EPYC).", "PBEsol bands with spin–orbit coupling of a bulk crystal, in VASP (2 atoms): 1,563 s on 16 vCPUs (AMD EPYC).", "PBEsol relaxation of a film, in VASP, 2 runs (14 atoms): 637 to 649 s each on 16 vCPUs (AMD EPYC).", "r²SCAN relaxation of a film, in VASP, 2 runs (14 atoms): 1,489 to 1,635 s each on 16 vCPUs (AMD EPYC, Intel Xeon).", "r²SCAN single point of a film, in VASP, 3 runs (14 atoms): 1,735 to 2,255 s each on 16 vCPUs (AMD EPYC, Intel Xeon).", "r²SCAN bands of a film, in VASP (14 atoms): 15,524 s on 16 vCPUs (AMD EPYC).", "r²SCAN single point of a bulk crystal, in VASP (2 atoms): 152 s on 16 vCPUs (AMD EPYC).", "PBEsol bands of a film, in VASP (14 atoms): 1,638 s on 16 vCPUs (AMD EPYC).", "PBEsol single point of a film, in VASP (14 atoms): 666 s on 16 vCPUs (AMD EPYC).", "PBEsol single point of a bulk crystal, in VASP (2 atoms): 54 s on 16 vCPUs (AMD EPYC).", "RPBE bands of a film, in VASP (14 atoms): 1,952 s on 16 vCPUs (Intel Xeon).", "RPBE single point of a film, in VASP (14 atoms): 939 s on 16 vCPUs (AMD EPYC).", "RPBE single point of a bulk crystal, in VASP (2 atoms): 43 s on 16 vCPUs (AMD EPYC).", "PBEsol bands with spin–orbit coupling of a film, in VASP (14 atoms): 2,843 s on 16 vCPUs (AMD EPYC)."]}